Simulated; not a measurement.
{"formula": "FeSeS", "space_group": "P2/m", "property": "effective masses", "method": {"name": "r²SCAN without spin–orbit coupling or phonons, as the bare bands' conductivity masses, averaged over each edge's carriers at 300 K", "program": "The DFT code and BoltzTraP2 26.3.1", "known_error": "We have no test on the edges of a gap that may lie between d levels, whose masses depend strongly on the functional."}, "notes": ["A carrier's mass is the harmonic mean over directions.", "The distance to the next band is the least at one k-point, among the states within 0.1 eV of the edge.", "Coordinates of k are in the reciprocal axes of the conventional cell."], "caution": "Some of these results are doubtful; see the notes after them.", "structure": {"cell": {"a": 4.635, "b": 3.484, "c": 5.59, "beta": 92.2}, "sites": [["Fe", "1a", 0, 0, 0], ["Fe", "1h", 0.5, 0.5, 0.5], ["Se", "2m", 0.2133, 0, 0.6316], ["S", "2n", 0.2896, 0.5, 0.1278]], "relaxed_in": "r²SCAN", "starting_structure": "a calculated one from the Open Quantum Materials Database"}, "values": {"electron_mass_mₑ": 2.4, "electron_masses_by_direction_mₑ": {"at 5° from [101]": 1.5, "along b": 2.7, "at 16° from [10−1]": 5.5}, "electron_density_of_states_mass_mₑ": 5.0, "effective_density_of_conduction_states_at_300_K_per_cm3": 2.8e+20, "conduction_bottom_at": "zone-boundary point k = (0, 0.5, 0.5)", "distance_to_the_next_conduction_band_eV": 0.12, "hole_mass_mₑ": 0.89, "hole_masses_by_direction_mₑ": {"at 23° from [10−1]": 0.55, "at 12° from [101]": 1.2, "along b": 1.3}, "hole_density_of_states_mass_mₑ": 1.4, "effective_density_of_valence_states_at_300_K_per_cm3": 4.1e+19, "valence_top_at": "near k = (0.39, 0, −0.08)", "distance_to_the_next_valence_band_eV": 0.24}, "ground_state": {"method": "r²SCAN", "program": "dft", "energy_above_hull_meV_per_atom": 60, "magnetic_order": "none"}, "notes_on_the_results": {"notes": ["HSE06 puts the conduction bottom near k = (0.02, 0, −0.33), so the electrons' masses may differ from these.", "The gap of these bands, 0.81 eV, is well under HSE06's with spin–orbit coupling, 1.45, but HSE06 can overstate the gaps of such compounds, so either may be the nearer.", "The remaining notes are on the crystal's structure and ground state.", "Another structure of this formula, one from Alexandria in space group P2_1/c, lies 34 meV per atom below the crystal.", "At its size, the gap in r²SCAN is typically 20 to 40% too narrow, by our tests, and can be under half the real one."]}, "run_times": {"this_property": ["r²SCAN single point with band energies, 6 runs (6 atoms, 240 k-points): from 10 s (bands at 1 k-point) to 19 s (bands at 320 k-points) on 4 vCPUs (Intel Xeon), summing to 85 s.", "BoltzTraP2, band interpolation and Boltzmann transport (6 atoms, 4 bands, 667 irreducible k-points): 9 s on 4 vCPUs (AMD EPYC).", "Together these used 6.3 vCPU-minutes."]}}